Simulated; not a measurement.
{"material": "K(110) on V-ended V₂AlC(0001) (211 MAX structure)", "family": "metal films on conducting carbides and nitrides", "design": {"metal": "K(110)", "substrate": "V2AlC(0001):V"}, "interface": "K(110) on V-ended V₂AlC(0001) (211 MAX structure)", "metal_structure": "bcc", "model": "A clean film on a clean face, at 0 K. It is strained to a common cell with at least six of its atoms to a layer, and never to a smaller one or a multiple of that, even where the two lattices match, so it usually meets the face at many different sites. The work of adhesion is the work to part them, or twice the metal's surface energy if that is less. The contact angle follows from it by the Young–Dupré equation.", "method": "r²SCAN+rVV10 with PAW at 450 eV, in the DFT code. The learned potential PET-MAD searched for the face's reconstruction and the film's placing, and DFT relaxed the lowest that it found, with the ceramic's lower half held and the film's outer layers rigid. There is no dipole correction. Each material's crystal and surface energy, and an insulator's band edges, were calculated once beforehand, and aren't among this design's timed runs.", "check_against_measurements": {"summary": "The work of adhesion was compared with published wetting, mostly read at second hand (Samsonov 1980, Xiao 1996, Nicholas 1998, Frage 2002, and others). Nearly all is of liquid drops, whose works were divided by 0.78, the median ratio of the liquids' measured tensions to the calculated surface energies. Only six pairs on these crystals were scored, too few for a verdict. Changes between Ag, Cu, Co and Ni on TiN were 0.89 J/m² off, against 1.68 for predicting none. The one change of substrate was 2.7 J/m² off, against a single doubtful angle for Co on ZrN, so the least change is supported only for a change of metal. On TiN and TiC, Ag, Cu, Co and Sn came out 0.5 to 1.2 J/m² too high. Pairs that reacted in the laboratory or were disputed were left out, though some are allowed here, such as Co on TiC. The angle was not scored, and the height is unchecked. Those six are all on the rock salt structure. Two that were found later, Cu on Mo₂C and Ag on Ti₂SnC, were missed by 0.1 and 0.2 J/m². The second was calculated to wet fully, so its value is just twice silver's surface energy. The other structures are unchecked, as are films of Sb, Bi and compounds.", "properties": {"work of adhesion": {"bar": "missed, with an error in a change of 1.30 J/m² where at most 0.45 was allowed, on 4 independent changes where 8 were needed", "least_change_taken_as_resolved": "1.5 J/m²"}}}, "known_limit": "The work to part is the strained film's, while the metal's surface energy is the unstrained one. The contact angle, the cap on the work of adhesion and any interface energy therefore mix the two, and may be biased where the strain changes the film's area by over 5%, as it does in this cell. The size of that bias wasn't calculated.", "warnings": ["This face's ending names its highest atoms, or an ionic crystal's highest cation, which needn't make up its whole outer plane."], "work_of_adhesion_J_per_m2": 0.26, "work_to_part_J_per_m2": 1.22, "work_to_part_before_sides_relax_J_per_m2": 1.24, "work_to_part_by_PET_MAD_J_per_m2": 1.1, "given_back_as_sides_relax_J_per_m2": {"film": 0.01, "ceramic": 0.01}, "contact_angle_degrees": 0, "metal_surface_energy_J_per_m2": 0.13, "ceramic_surface_energy_mean_of_both_faces_J_per_m2": 2.72, "first_layer_above_highest_ceramic_atom_angstrom": 3.12, "first_layer_to_nearest_ceramic_atom": {"K–Al": {"least_angstrom": 7.45, "mean_angstrom": 7.61, "film_atoms": 6, "film_atoms_near_the_least": 6, "near_means_within_angstrom": 0.35}, "K–V": {"least_angstrom": 3.12, "mean_angstrom": 3.39, "film_atoms": 6, "film_atoms_near_the_least": 2, "near_means_within_angstrom": 0.35}, "K–C": {"least_angstrom": 4.22, "mean_angstrom": 4.4, "film_atoms": 6, "film_atoms_near_the_least": 6, "near_means_within_angstrom": 0.35}}, "in_the_top_angstrom_of_a_cell_of_the_bare_face": "1 V", "area_angstrom2": 107.7, "film_principal_strains": [-0.0397, -0.0591], "angle_as_laid_between_film_shortest_in_plane_bond_and_face_shortest_repeat_degrees": 0.0, "k_mesh": [3, 2, 1], "crystals": ["V₂AlC is indexed in P63/mmc, with a = 2.880 Å, c = 13.098 Å, as DFT relaxed it. It started from the Materials Project's entry mp-1025497, which PET-MAD relaxed first."], "structure_relaxed_by_PET_MAD": {"cell_angstrom": [[-8.64, 0.0, 0.0], [4.32, -12.471, 0.0], [0.0, 0.0, 36.888]], "elements": ["Al", "Al", "Al", "Al", "Al", "Al", "Al", "Al", "Al", "Al", "Al", "Al", "Al", "Al", "Al", "V", "V", "V", "V", "V", "V", "V", "V", "V", "V", "V", "V", "V", "V", "V", "C", "C", "C", "C", "C", "C", "C", "C", "C", "C", "C", "C", "C", "C", "C", "V", "V", "V", "V", "V", "V", "V", "V", "V", "V", "V", "V", "V", "V", "V", "Al", "Al", "Al", "Al", "Al", "Al", "Al", "Al", "Al", "Al", "Al", "Al", "Al", "Al", "Al", "V", "V", "V", "V", "V", "V", "V", "V", "V", "V", "V", "V", "V", "V", "V", "C", "C", "C", "C", "C", "C", "C", "C", "C", "C", "C", "C", "C", "C", "C", "V", "V", "V", "V", "V", "V", "V", "V", "V", "V", "V", "V", "V", "V", "V", "K", "K", "K", "K", "K", "K", "K", "K", "K", "K", "K", "K", "K", "K", "K", "K", "K", "K", "K", "K", "K", "K", "K", "K"], "positions_angstrom": [[-2.879, -8.315, 5.5], [-4.319, -5.821, 5.5], [-5.759, -3.327, 5.5], [-7.199, -0.832, 5.5], [0.001, -8.315, 5.5], [-1.439, -5.821, 5.5], [-2.879, -3.327, 5.5], [-4.319, -0.832, 5.5], [-1.439, -10.809, 5.5], [-5.759, -8.315, 5.5], [1.441, -5.821, 5.5], [0.001, -3.327, 5.5], [-1.439, -0.832, 5.5], [1.441, -10.809, 5.5], [-4.319, -10.809, 5.5], [-1.44, -9.145, 7.651], [-2.88, -6.651, 7.651], [-4.32, -4.157, 7.651], [-5.76, -1.663, 7.651], [1.44, -9.145, 7.651], [-0.0, -6.651, 7.651], [-1.44, -4.157, 7.651], [-2.88, -1.663, 7.651], [-0.0, -11.639, 7.651], [-4.32, -9.145, 7.651], [-5.76, -6.651, 7.651], [1.44, -4.157, 7.651], [-0.0, -1.663, 7.651], [2.88, -11.639, 7.651], [-2.88, -11.639, 7.651], [-2.88, -9.977, 8.779], [-4.32, -7.482, 8.779], [-5.76, -4.988, 8.779], [-7.2, -2.494, 8.779], [-0.0, -9.977, 8.779], [-1.44, -7.482, 8.779], [-2.88, -4.988, 8.779], [-4.32, -2.494, 8.779], [-5.76, -0.0, 8.779], [2.88, -9.977, 8.779], [1.44, -7.482, 8.779], [-0.0, -4.988, 8.779], [-1.44, -2.494, 8.779], [-2.88, -0.0, 8.779], [-0.0, -0.0, 8.779], [-2.88, -8.314, 9.905], [-4.32, -5.82, 9.905], [-5.76, -3.326, 9.905], [-7.2, -0.831, 9.905], [0.0, -8.314, 9.905], [-1.44, -5.82, 9.905], [-2.88, -3.326, 9.905], [-4.32, -0.831, 9.905], [-1.44, -10.808, 9.905], [2.88, -8.314, 9.905], [1.44, -5.82, 9.905], [0.0, -3.326, 9.905], [-1.44, -0.831, 9.905], [1.44, -10.808, 9.905], [-4.32, -10.808, 9.905], [-1.438, -9.148, 12.073], [-2.882, -6.65, 12.075], [-4.32, -4.161, 12.075], [-5.758, -1.665, 12.075], [1.441, -9.149, 12.074], [-0.0, -6.649, 12.075], [-1.445, -4.16, 12.073], [-2.884, -1.668, 12.076], [0.002, -11.645, 12.076], [-4.325, -9.149, 12.074], [-5.76, -6.654, 12.079], [1.442, -4.163, 12.074], [-0.001, -1.664, 12.074], [2.877, -11.64, 12.074], [-2.882, -11.639, 12.072], [-2.887, -8.316, 14.244], [-4.317, -5.82, 14.271], [-5.75, -3.337, 14.262], [-7.19, -0.826, 14.252], [0.016, -8.314, 14.252], [-1.443, -5.818, 14.266], [-2.884, -3.339, 14.271], [-4.315, -0.839, 14.274], [-1.437, -10.827, 14.255], [2.877, -8.325, 14.268], [1.444, -5.828, 14.272], [-0.004, -3.346, 14.246], [-1.451, -0.83, 14.254], [1.447, -10.815, 14.271], [-4.326, -10.814, 14.267], [-2.879, -9.986, 15.377], [-4.317, -7.491, 15.384], [-5.762, -4.997, 15.409], [-7.199, -2.5, 15.361], [0.003, -9.98, 15.382], [-1.44, -7.489, 15.37], [-2.88, -4.994, 15.421], [-4.32, -2.499, 15.409], [-5.754, -0.008, 15.403], [2.88, -9.984, 15.418], [1.442, -7.484, 15.407], [0.004, -4.999, 15.397], [-1.44, -2.506, 15.377], [-2.882, -0.01, 15.41], [-0.001, -0.004, 15.385], [-1.443, -9.152, 16.436], [-2.874, -6.678, 16.47], [-4.334, -4.157, 16.488], [-5.779, -1.674, 16.466], [1.427, -9.14, 16.482], [-0.018, -6.666, 16.479], [-1.419, -4.159, 16.486], [-2.861, -1.682, 16.482], [0.001, -11.629, 16.48], [-4.3, -9.148, 16.466], [-5.741, -6.669, 16.479], [1.433, -4.143, 16.465], [0.001, -1.673, 16.43], [2.881, -11.664, 16.484], [-2.878, -11.647, 16.492], [-2.819, -18.231, 19.556], [-4.274, -14.127, 19.521], [-1.36, -22.405, 19.617], [-7.234, -17.546, 19.649], [-8.687, -13.368, 19.586], [-5.777, -21.639, 19.561], [-4.697, -19.423, 23.845], [-6.135, -15.265, 23.855], [-7.581, -11.103, 23.847], [-0.294, -19.84, 23.655], [-1.743, -15.673, 23.65], [-3.172, -11.531, 23.6], [-3.093, -17.588, 27.639], [-4.533, -13.432, 27.639], [-1.653, -21.745, 27.639], [-7.413, -17.588, 27.639], [-8.853, -13.432, 27.639], [-5.973, -21.745, 27.639], [-4.533, -19.667, 31.388], [-5.973, -15.51, 31.388], [-7.413, -11.353, 31.388], [-0.213, -19.667, 31.388], [-1.653, -15.51, 31.388], [-3.093, -11.353, 31.388]]}, "structure_relaxed_by_DFT": {"cell_angstrom": [[-8.64, 0.0, 0.0], [4.32, -12.471, 0.0], [0.0, 0.0, 36.888]], "elements": ["Al", "Al", "Al", "Al", "Al", "Al", "Al", "Al", "Al", "Al", "Al", "Al", "Al", "Al", "Al", "V", "V", "V", "V", "V", "V", "V", "V", "V", "V", "V", "V", "V", "V", "V", "C", "C", "C", "C", "C", "C", "C", "C", "C", "C", "C", "C", "C", "C", "C", "V", "V", "V", "V", "V", "V", "V", "V", "V", "V", "V", "V", "V", "V", "V", "Al", "Al", "Al", "Al", "Al", "Al", "Al", "Al", "Al", "Al", "Al", "Al", "Al", "Al", "Al", "V", "V", "V", "V", "V", "V", "V", "V", "V", "V", "V", "V", "V", "V", "V", "C", "C", "C", "C", "C", "C", "C", "C", "C", "C", "C", "C", "C", "C", "C", "V", "V", "V", "V", "V", "V", "V", "V", "V", "V", "V", "V", "V", "V", "V", "K", "K", "K", "K", "K", "K", "K", "K", "K", "K", "K", "K", "K", "K", "K", "K", "K", "K", "K", "K", "K", "K", "K", "K"], "positions_angstrom": [[-2.879, -8.315, 5.5], [-4.319, -5.821, 5.5], [-5.759, -3.327, 5.5], [-7.199, -0.832, 5.5], [0.001, -8.315, 5.5], [-1.439, -5.821, 5.5], [-2.879, -3.327, 5.5], [-4.319, -0.832, 5.5], [-1.439, -10.809, 5.5], [-5.759, -8.315, 5.5], [1.441, -5.821, 5.5], [0.001, -3.327, 5.5], [-1.439, -0.832, 5.5], [1.441, -10.809, 5.5], [-4.319, -10.809, 5.5], [-1.44, -9.145, 7.651], [-2.88, -6.651, 7.651], [-4.32, -4.157, 7.651], [-5.76, -1.663, 7.651], [1.44, -9.145, 7.651], [-0.0, -6.651, 7.651], [-1.44, -4.157, 7.651], [-2.88, -1.663, 7.651], [-0.0, -11.639, 7.651], [-4.32, -9.145, 7.651], [-5.76, -6.651, 7.651], [1.44, -4.157, 7.651], [-0.0, -1.663, 7.651], [2.88, -11.639, 7.651], [-2.88, -11.639, 7.651], [-2.88, -9.977, 8.779], [-4.32, -7.482, 8.779], [-5.76, -4.988, 8.779], [-7.2, -2.494, 8.779], [-0.0, -9.977, 8.779], [-1.44, -7.482, 8.779], [-2.88, -4.988, 8.779], [-4.32, -2.494, 8.779], [-5.76, -0.0, 8.779], [2.88, -9.977, 8.779], [1.44, -7.482, 8.779], [-0.0, -4.988, 8.779], [-1.44, -2.494, 8.779], [-2.88, -0.0, 8.779], [-0.0, -0.0, 8.779], [-2.88, -8.314, 9.905], [-4.32, -5.82, 9.905], [-5.76, -3.326, 9.905], [-7.2, -0.831, 9.905], [0.0, -8.314, 9.905], [-1.44, -5.82, 9.905], [-2.88, -3.326, 9.905], [-4.32, -0.831, 9.905], [-1.44, -10.808, 9.905], [2.88, -8.314, 9.905], [1.44, -5.82, 9.905], [0.0, -3.326, 9.905], [-1.44, -0.831, 9.905], [1.44, -10.808, 9.905], [-4.32, -10.808, 9.905], [-1.441, -9.145, 12.051], [-2.882, -6.649, 12.051], [-4.321, -4.16, 12.051], [-5.76, -1.663, 12.051], [1.44, -9.146, 12.051], [-0.002, -6.647, 12.052], [-1.445, -4.157, 12.05], [-2.884, -1.665, 12.051], [-0.0, -11.642, 12.051], [-4.325, -9.145, 12.05], [-5.762, -6.652, 12.054], [1.44, -4.159, 12.05], [-0.002, -1.663, 12.05], [2.878, -11.639, 12.049], [-2.883, -11.637, 12.049], [-2.886, -8.313, 14.206], [-4.322, -5.818, 14.216], [-5.76, -3.327, 14.208], [-7.201, -0.825, 14.206], [0.001, -8.309, 14.206], [-1.445, -5.814, 14.214], [-2.886, -3.329, 14.212], [-4.324, -0.832, 14.213], [-1.444, -10.81, 14.208], [2.876, -8.314, 14.216], [1.438, -5.818, 14.216], [-0.003, -3.329, 14.203], [-1.444, -0.829, 14.205], [1.441, -10.807, 14.21], [-4.325, -10.806, 14.21], [-2.886, -9.981, 15.346], [-4.323, -7.483, 15.356], [-5.764, -4.989, 15.356], [-7.2, -2.495, 15.336], [0.0, -9.979, 15.34], [-1.443, -7.478, 15.342], [-2.884, -4.988, 15.364], [-4.324, -2.493, 15.354], [-5.764, 0.002, 15.357], [2.876, -9.976, 15.359], [1.436, -7.48, 15.358], [-0.002, -4.988, 15.356], [-1.446, -2.496, 15.339], [-2.884, -0.002, 15.351], [-0.001, 0.006, 15.346], [-1.441, -9.144, 16.384], [-2.878, -6.662, 16.42], [-4.329, -4.154, 16.423], [-5.771, -1.665, 16.415], [1.427, -9.145, 16.42], [-0.01, -6.652, 16.425], [-1.436, -4.149, 16.423], [-2.878, -1.668, 16.419], [0.0, -11.636, 16.419], [-4.316, -9.147, 16.416], [-5.762, -6.653, 16.424], [1.435, -4.148, 16.417], [-0.002, -1.666, 16.381], [2.876, -11.646, 16.419], [-2.887, -11.639, 16.432], [-2.816, -18.19, 19.562], [-4.29, -14.084, 19.499], [-1.349, -22.344, 19.575], [-7.266, -17.567, 19.589], [-8.705, -13.38, 19.57], [-5.783, -21.668, 19.524], [-4.661, -19.488, 23.757], [-6.108, -15.341, 23.742], [-7.554, -11.18, 23.755], [-0.284, -19.778, 23.653], [-1.724, -15.621, 23.661], [-3.176, -11.462, 23.612], [-3.098, -17.589, 27.644], [-4.538, -13.432, 27.644], [-1.658, -21.746, 27.644], [-7.418, -17.589, 27.644], [-8.858, -13.432, 27.644], [-5.978, -21.746, 27.644], [-4.538, -19.667, 31.393], [-5.978, -15.51, 31.393], [-7.418, -11.353, 31.393], [-0.218, -19.667, 31.393], [-1.658, -15.51, 31.393], [-3.098, -11.353, 31.393]]}, "work_of_adhesion_is_capped": "The calculated work to part is larger than the metal's own work of cohesion, so the work of adhesion is the latter. The work to part is the interface's, and a margin of under about 0.1 J/m² doesn't settle which would break first.", "run_times": ["search of a film's placings with PET-MAD (144 atoms): 89 s on 16 vCPUs (AMD EPYC).", "r²SCAN+rVV10 relaxation of a slab, 5 runs (24 to 144 atoms): 29 to 408 s each on 16 vCPUs (AMD EPYC, Intel Xeon)."]}